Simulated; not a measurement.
{"formula": "MgTi2S4", "space_group": "Fd-3m", "property": "magnetic ground state among collinear orders", "method": {"name": "r²SCAN", "program": "dft", "known_error": "On metals with no moment on V to Ni or in an f shell in our tests, it told rightly whether a magnet has a net moment or is an antiferromagnet in 4 of 7, gave moments to 7 of 18 that have no magnetic order, and made weak magnets' moments several times too large. Its competing phases and elements may have used any of our builds. Put on one zero, their energies agreed within 0.13 meV per atom in nine of ten, but about one magnetic run in fifty ended in another state."}, "notes": ["The moments are spins alone, and a site's is that within a sphere whose radius is about 0.4 of its atom's shortest bond.", "The polarisation is averaged over about 0.1 eV.", "Without a U, r²SCAN can turn an insulating sulfide or selenide with moments into a metal, as r²SCAN did GaV₄S₈ in our tests, though most such metals had no gap in HSE06 either.", "r²SCAN can give a metal moments that are too large, or that the real one lacks, and can choose the wrong order."], "caution": "Some of these results are doubtful; see the notes after them.", "values": {"magnetic_order": "ferromagnetic", "kind_of_order_is_decided_in_this_method": false, "net_moment_μB_per_formula_unit": 2.0, "magnetisation_T": 0.17, "site_moments_μB": {"Ti": 0.8}, "spin_polarisation_at_fermi_level_percent": 100, "whole_band_gap_of_the_insulating_spin_eV": 1.72, "list_of_orders": [{"order": "parallel spins", "energy_meV_per_magnetic_atom": 0}, {"order": "spins opposed in 1/4 of the Ti–Ti pairs at 3.66 Å and half at 6.34 Å", "energy_meV_per_magnetic_atom": 25}, {"order": "spins opposed in 1/3 of the Ti–Ti pairs at 3.66 Å and 2/3 at 6.34 Å", "energy_meV_per_magnetic_atom": 34}, {"order": "spins opposed in 2/3 of the Ti–Ti pairs at 3.66 Å and 2/3 at 6.34 Å", "energy_meV_per_magnetic_atom": 47}]}, "structure": {"origin_choice": 2, "cell": {"a": 10.351}, "sites": [["Mg", "8a", 0.125, 0.125, 0.125], ["Ti", "16d", 0.5, 0.5, 0.5], ["S", "32e", 0.2591, 0.2591, 0.2591]], "relaxed_in": "r²SCAN", "starting_structure": "a calculated one from the Materials Project"}, "ground_state": {"method": "r²SCAN", "program": "dft", "energy_above_hull_meV_per_atom": 66}, "notes_on_the_results": {"notes": ["By their coarse meshes of k-points, the list's energies can be several meV off.", "Another structure of this formula, one from Alexandria in space group C2/m, lies 31 meV per atom below the crystal.", "The magnetic order is undecided, since the lowest states are too close to rank with confidence. One of them has opposed spins and no net moment, and the values are for another.", "This is the lowest state found from 14 collinear starts. The list's distances and energies, per Ti, are from rougher runs with fewer k-points, on the structure relaxed from parallel spins. With the two compared states relaxed and with the full k-points, the best other state lies 1.9 meV per Ti higher. The list leaves out further states, from +52 up.", "The best other state, which lay at +25 meV per Ti in the rougher runs, has relaxed into a structure that differs from the ground state's by a strain of up to 0.7% and shifts of up to 0.21 Å. A start with parallel spins that is relaxed from there reaches no clearly lower form.", "The Ti ions lie on a symmetry axis and, by a rough count from the net moment, may have their d level partly filled. Uniform strains that split it led to no clearly lower state, but no run started from a Jahn–Teller distortion that alternates from ion to ion. So r²SCAN could have missed a gap that needs such a distortion, or an order of the orbitals or charges.", "It is a half-metal, with its gap in the minority spin."]}}